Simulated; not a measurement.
{"formula": "Sr3Ti2O7", "space_group": "I4/mmm", "property": "relaxed structure and ground state", "method": {"name": "AM05", "program": "VASP 6.6.1", "in_general": "The crystal is relaxed with density functional theory in VASP, a plane-wave PAW code, using AM05, a GGA functional, with spin. DFT starts from a learned potential's guess (PET-MAD or PET-OMat) where that lies near the starting structure, and from the starting structure too where the guess goes far. A few collinear magnetic orders are tried wherever a moment survives, and the relaxation keeps the starting symmetry unless such an order lowers it. All this is at 0 K, for perfectly ordered crystals, without zero-point energy, spin–orbit coupling, a Hubbard U or long-range dispersion forces. VASP gives the energies, forces and stresses, and our own optimiser moves the atoms and the cell, with the stress corrected for the finite cutoff."}, "structure": {"cell": {"a": 3.893, "c": 20.254}, "sites": [["Sr", "2a", 0, 0, 0], ["Sr", "4e", 0, 0, 0.184], ["Ti", "4e", 0, 0, 0.4022], ["O", "2b", 0, 0, 0.5], ["O", "4e", 0, 0, 0.3062], ["O", "8g", 0, 0.5, 0.0962]], "relaxed_in": "AM05", "starting_structure": "a measured one from the Crystallography Open Database", "before_relaxation": {"space_group": "I4/mmm", "cell": {"a": 3.899, "c": 20.4}, "sites": [["Sr", "2a", 0, 0, 0], ["Sr", "4e", 0, 0, 0.185], ["Ti", "4e", 0, 0, 0.405], ["O", "2b", 0, 0, 0.5], ["O", "4e", 0, 0, 0.31], ["O", "8g", 0, 0.5, 0.095]]}}, "values": {"volume_Å3_per_atom": 12.79, "density_g_per_cm3": 5.09, "band_gap_eV": 1.91, "least_direct_gap_eV": 2.17, "magnetic_order": "none"}, "measured": ["Measured at an unlisted temperature: a = 3.899 Å and c = 20.400 Å (Roczniki Chemii 33, 239, 1959; COD 1530317). The relaxed volume is 1.0% smaller. In the measured cell, the relaxed fractional coordinates put every atom within 0.08 Å of its measured place."], "notes_on_the_results": {"notes": ["Relaxed Sr₃Ti₂O₇: space group I4/mmm, 12 atoms in the primitive cell, 12.79 Å³ per atom, 5.09 g/cm³", "Neighbours: Sr1 has 12 O at 2.75 Å [SrO₁₂ cuboctahedron]. Sr2 has 9 O (1 at 2.47, 4 at 2.64 and 4 at 2.76 Å). Ti has 6 O (5 at 1.95 and 1 at 1.98 Å) [TiO₆ octahedron]. O1 has 2 Ti at 1.98 Å (180° apart) and 4 Sr at 2.75 Å. O2 has 1 Ti at 1.95 Å and 5 Sr (1 at 2.47 and 4 at 2.76 Å). O3 has 2 Ti at 1.95 Å (178° apart) and 4 Sr (2 at 2.64 and 2 at 2.75 Å). The shortest Sr–Ti distance is 3.26 Å, Sr–Sr 3.73 Å and Ti–Ti 3.89 Å.", "Elemental O couldn't be calculated in AM05, so there is no formation energy.", "Magnetism: no moments survive from a start with parallel spins.", "Band gap (AM05): 1.91 eV, indirect, from the zone-boundary point k = (0.5, 0.5, 0) to Γ. The least direct gap is 2.17 eV, at Γ. Here k is in the reciprocal axes of the conventional cell."]}, "run_times": {"this_calculation": ["VASP, AM05 single point, 2 runs (12 atoms): 37 s (49 k-points, spin-polarised, light settings) and 47 s (128 k-points) on 16 vCPUs (Intel Xeon).", "The learned potential PET-OMat, finite-difference Hessian to precondition DFT's relaxation (12 atoms): 11 s on 4 vCPUs (AMD EPYC).", "VASP, AM05 relaxation (12 atoms, 49 k-points, 3 steps): 61 s on 16 vCPUs (Intel Xeon).", "VASP, AM05 single point with band energies (12 atoms, 64 k-points, bands at 76 k-points): 65 s on 16 vCPUs (Intel Xeon).", "Together these used 57 vCPU-minutes."]}}